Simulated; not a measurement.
{"formula": "Rb2Sr(TeO3)2", "space_group": "R-3m", "property": "effective masses", "method": {"name": "r²SCAN without spin–orbit coupling or phonons, as the bare bands' conductivity masses, averaged over each edge's carriers at 300 K", "program": "The DFT code and BoltzTraP2 26.3.1", "known_error": "We have no test on bands as narrow as its holes', whose masses depend strongly on the functional, and whose real carriers often hop as small polarons, while in our tests the electrons' masses of 12 semiconductors were 8% off HSE06's."}, "notes": ["A carrier's mass is the harmonic mean over directions.", "The distance to the next band is the least at one k-point, among the states within 0.1 eV of the edge.", "Coordinates of k are in the reciprocal axes of the conventional cell.", "The remaining notes are on the crystal's structure and ground state.", "The gap in r²SCAN is typically 20 to 30% too narrow, by our tests."], "values": {"electron_mass_mₑ": 1.9, "electron_masses_by_direction_mₑ": {"in the ab plane": 1.3, "along c": 12}, "electron_density_of_states_mass_mₑ": 6.5, "effective_density_of_conduction_states_at_300_K_per_cm3": 4.2e+20, "conduction_bottom_at": "near k = (0.32, 0.3, 0.05)", "distance_to_the_next_conduction_band_eV": 0.46, "hole_mass_mₑ": 6.4, "hole_masses_by_direction_mₑ": {"in the ab plane": 9.5, "along c": 3.9}, "hole_density_of_states_mass_mₑ": 13, "effective_density_of_valence_states_at_300_K_per_cm3": 1.2e+21, "valence_top_at": "zone-boundary point k = (0, 0.5, 1)", "distance_to_the_next_valence_band_eV": 0.17}, "structure": {"cell": {"a": 6.225, "c": 20.302}, "sites": [["Rb", "6c", 0, 0, 0.1906], ["Sr", "3a", 0, 0, 0], ["Te", "6c", 0, 0, 0.3757], ["O", "18h", 0.1563, 0.8437, 0.5856]], "relaxed_in": "r²SCAN", "starting_structure": "a calculated one, made by putting other elements into a structure from the Materials Project or the Crystallography Open Database and relaxing it with the learned potential PET-OMat"}, "ground_state": {"method": "r²SCAN", "program": "dft", "energy_above_hull_meV_per_atom": 22, "magnetic_order": "none"}, "run_times": {"this_property": ["r²SCAN single point with band energies, 2 runs (11 atoms, 50 k-points): 6 s (bands at 32 k-points) and 7 s (bands at 1 k-point) on 4 vCPUs.", "r²SCAN single point with band energies, 4 runs (11 atoms, 50 k-points): from 5 s (bands at 209 k-points) to 12 s (bands at 255 k-points) on 16 vCPUs, summing to 35 s.", "BoltzTraP2, band interpolation and Boltzmann transport (11 atoms, 4 bands, 460 irreducible k-points): 4 s on 4 vCPUs (Intel Xeon).", "Together these used 10 vCPU-minutes."]}}